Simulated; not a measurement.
{"formula": "MnTeO2", "space_group": "R-3m", "property": "optical response and colour of a metal", "method": {"name": "r²SCAN+U (U = 1.7 eV on Mn)", "program": "dft", "known_error": "In our tests on 21 metals, its reflectance near 633 nm missed the measured one by 4 percentage points in the median, but by 19 to 28 in copper, TiN and AuAl₂, and in an earlier test by 38 in VN."}, "notes": ["The spectrum is that of independent particles, without local fields or spin–orbit coupling. The free electrons' damping isn't calculated, but taken as 0.1 eV. The transitions between bands are smeared by 0.1 eV, and their lifetimes, which would smooth peaks and dips, are left out.", "These are the figures of the magnetic order that is given, and can change much with that order. The plasma energy and colour can be far off if the moments are false. Its magnetic order, with its orbitals, has less symmetry than the structure, and so adds to any difference between polarisations. Domains, or warmth, would average that part out.", "The lowest plasmon is taken as the first energy at which ε₁ rises through zero with an ε₂ under 2, or under 5 if that zero is sharp. The strongest peak of energy loss can lie far higher. Over 8 eV ε₁ often grazes zero, so the plasmon can be many eV wide, and another zero could have counted. Its energy hasn't been tested against measurement.", "The remaining notes are on the crystal's structure and ground state.", "r²SCAN+U can choose the wrong magnetic order, or give one to a crystal that really has none."], "caution": "The crystal's structure or ground state is in some doubt; see the notes after the results.", "values": {"unscreened_plasma_energy_of_free_electrons_eV": 4.23, "polarisation_of_plasmon_and_onset": "across c", "lowest_plasmon_eV": 14.76, "interband_onset_eV": null, "reflectance_percent": {"450 nm": 55, "550 nm": 60, "633 nm": 63, "650 nm": 63}, "permittivity_at_633_nm": {"ε1": -9.8, "ε2": 7.3}, "interband_ε2": {"0.5 eV": 35, "0.75 eV": 33, "1 eV": 39, "1.25 eV": 25, "1.5 eV": 15, "2 eV": 6.4, "3 eV": 2.8, "5 eV": 5.0}, "plasmonic_quality_−ε1/ε2_at_633_nm": 1.3, "colour_CIELAB": {"L*": 82, "a*": 0, "b*": 5, "C*": 5}, "sunlight_absorbed_by_an_opaque_piece_percent": 38, "daylight_through_a_10_nm_film_percent": 48, "width_of_hyperbolic_range_eV": null, "absorption_of_a_small_sphere_in_water_um2_per_um3": {"400 to 700 nm": 36, "700 to 1350 nm": 5.6}, "mean_interband_ε2_from_800_to_2500_nm": 30}, "structure": {"cell": {"a": 3.25, "c": 19.064}, "sites": [["Mn", "3a", 0, 0, 0], ["Te", "3b", 0, 0, 0.5], ["O", "6c", 0, 0, 0.3904]], "relaxed_in": "r²SCAN+U (U = 1.7 eV on Mn)", "starting_structure": "a calculated one from the Alexandria database"}, "ground_state": {"method": "r²SCAN+U", "program": "dft", "energy_above_hull_meV_per_atom": 190, "magnetic_order": "antiferromagnetic", "kind_of_order_is_decided_in_this_method": false}, "notes_on_the_results": {"notes": ["A reflectance is a flat surface's at normal incidence, and the colour is that of its mirror reflection in daylight. They and ε are means over polarisations. The film is free-standing, and the sunlight is AM1.5G. The sphere is far smaller than the wavelength, and a value for a range is a mean over photon energy.", "The crystal is so anisotropic that the film is calculated from the whole tensor of ε, and not from its mean. The film's value is the daylight that passes through flat grains which are much wider than the wavelength, averaged over all their orientations, for unpolarised light that falls face on. A single crystal 10 nm thick would pass 38 to 57%, depending on its orientation. A film whose grains are far smaller than its thickness would pass 50%, by Bruggeman's effective medium. We haven't tested either model of the grains against a measured film, and grains of a size between them can give a value outside both.", "The free electrons' plasma energy is 4.23 eV (5.0 across c and 1.7 along c). The plasmon is given for light polarised across c, where the crystal conducts best. That polarisation's ε₁ first rises through zero at 4.13 eV, but with an ε₂ of 2.6 that is too damped to count as a plasmon. With such a loss a zero counts only if its width is under a fifth of its energy, and this one's width is 1.79 eV. The lowest zero that is sharp, or has little loss, is the plasmon at 14.76 eV.", "Up to 8 eV, the mean ε₂ of the transitions between bands has local peaks of 5.2 at 4.7 eV and 4.3 at 7.0 eV. For light polarised across c, the ε₂ of the transitions between bands is already over 1 at 0.3 eV, the lowest energy that is looked at, so no onset is given. A clear window, in which it stays under 1 just above the plasmon, is looked for only where the plasmon lies under 5 eV.", "At 633 nm, by axis, ε is −16 + 8.1i across c and 3.0 + 5.7i along c. Depending on the polarisation, it reflects 81% across c and 26% along c, a contrast of 56 points by the unrounded values.", "Between 0.5 and 5 eV, a small sphere of it in water absorbs with its most prominent peak at 3.04 eV, where its cross-section for each volume is 91 μm² per μm³ and ε is −3.2 + 2.2i for the polarisation that absorbs most. The sphere's plasmon needs ε₁ near −3.5 and a small ε₂.", "From 2.28 eV to 3.18 eV the crystal is hyperbolic: ε₁ is negative for one polarisation and positive for another, and in both larger in size than ε₂. The loss matters least at 2.76 eV, where ε is −5.2 + 2.7i across c and 6.3 + 3.5i along c. Its lower end is set by the positive ε₁, and just beyond it ε is 3.9 + 3.9i along c. Its upper end is set by the negative ε₁, and just beyond it ε is −2.2 + 2.2i across c.", "The order of its spins splits polarisations that the structure makes alike, so its contrast between polarisations and any hyperbolic range may owe something to that order, and aren't given as values.", "The remaining notes are on the crystal's structure and ground state.", "The magnetic order is undecided, since the lowest states are too close to rank with confidence.", "In its magnetic order, a distortion strains the crystal by up to 0.7%, which is averaged out in the structure that is given.", "The crystal comes out as a metal with its U, which suits insulators: a U favours moments, and an order of charges or orbitals that would open a gap can be missed."]}, "run_times": {"this_property": ["r²SCAN+U single point with independent-particle optics (8 atoms, 2,000 k-points, 92 bands, k·p interpolation between the k-points, spin-polarised): 3.7 min on 16 vCPUs (Intel Xeon)."]}}